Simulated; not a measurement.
{"formula": "NH4F", "space_group": "P6_3mc", "property": "relaxed structure and formation energy", "method": {"name": "r²SCAN+rVV10", "program": "dft", "known_error": "On molecular and organic crystals with hydrogen in our tests, none with a Hubbard U, it put 14 formation energies 0.1 eV per atom below their measured enthalpies, and made volumes 5% too small, on average. Its competing phases and elements may have used any of our builds. Put on one zero, their energies agreed within 0.13 meV per atom in nine of ten, but about one magnetic run in fifty ended in another state."}, "notes": ["A learned potential took the relaxation's first steps, and DFT finished it. No distortion of lower symmetry was looked for, except any that an order of spins or orbitals brings, so the crystal may be unstable against one.", "The hull is built from a list of measured and predicted phases of these elements, in the same method. Most of those were relaxed by a learned potential and then loosely by DFT, which in a few left the potential's cell as it was.", "The formation energy leaves out zero-point energy, which matters with so much hydrogen, and in our tests those of compounds rich in N–H bonds lay 0.06 to 0.19 eV per atom below their measured enthalpies.", "The cohesive energy is relative to free atoms, and not to free molecules.", "A label such as H1 counts that element's sites, in the structure's order.", "The formation energy is relative to N₂ molecules, H₂ molecules and F₂ molecules.", "A real form can lie above another if it is made at high pressure or temperature. DFT can also misrank two forms, as r²SCAN puts rutile above anatase, and hcp Co above bcc.", "In a crystal of molecules, the gap in r²SCAN+rVV10 was typically 35 to 45% narrower than by G₀W₀ in our tests."], "values": {"formation_energy_eV_per_atom": -0.951, "energy_above_hull_meV_per_atom": 11, "cohesive_energy_eV_per_atom": 3.46, "band_gap_eV": 6.45, "gap_is_direct": false, "least_direct_gap_eV": 6.71, "density_g_per_cm3": 1.02, "volume_Å3_per_atom": 10.04, "magnetic_order": "none", "dimensions_of_bonding": 0, "is_polar": true, "nearest_neighbours_Å": {"N–H": 1.04, "H–F": 1.65}, "neighbours": {"N": "4 H at 1.04 Å", "H1": "1 N at 1.04 Å, facing 1 F at 1.65 Å (N–H···F 180°)", "H2": "1 N at 1.04 Å, facing 1 F at 1.65 Å (N–H···F 179°)", "F": "4 H at 1.65 Å"}, "lowest_mixture_of_other_formulas": [{"formula": "NH4F·NH3", "space_group": "Pca2_1", "share_of_atoms": 0.556, "formation_energy_eV_per_atom": -0.725, "structure_is_from": "the Materials Project"}, {"formula": "NH4HF2", "space_group": "Pmna", "share_of_atoms": 0.444, "formation_energy_eV_per_atom": -1.183, "structure_is_from": "the Materials Project"}], "energy_above_that_mixture_meV_per_atom": -22}, "measured": ["Measured at an unlisted temperature: a = 4.436 Å and c = 7.158 Å (Acta Crystallographica B 45, 212, 1989; COD 2107259). That crystal had deuterium in place of hydrogen. The relaxed volume is 1.2% smaller. In the measured cell, the relaxed fractional coordinates put every atom within 0.03 Å of its measured place.", "The measured heat capacity is 10.88 J/(K·mol of atoms), at 298 K (quoted by the CRC Handbook of Chemistry and Physics, 2000).", "The measured standard entropy is 12 J/(K·mol of atoms), at 298 K (quoted by the CRC Handbook of Chemistry and Physics, 2000).", "Measured: density 1.009 g/cm³ (hexagonal).", "Measured: density 1.015 g/cm³ (hexagonal).", "Measured: density 1.01 g/cm³ (solid).", "Measured: formation enthalpy -464 kJ/mol (solid, 298 K).", "Measured: formation enthalpy -463.96 kJ/mol (solid, 298 K).", "Measured: volume 10.17 Å³/atom (diffraction)."], "structure": {"cell": {"a": 4.42, "c": 7.123}, "sites": [["N", "2b", "1/3", "2/3", 0], ["H", "2b", "1/3", "2/3", 0.1462], ["H", "6c", 0.4617, 0.5383, 0.9517], ["F", "2b", "1/3", "2/3", 0.3781]], "relaxed_in": "r²SCAN+rVV10", "before_relaxation": {"source": "a measured one, of the deuterated compound, from the Crystallography Open Database", "space_group": "P6_3mc", "cell": {"a": 4.436, "c": 7.158}, "sites": [["N", "2b", "1/3", "2/3", 0], ["H", "2b", "1/3", "2/3", 0.1427], ["H", "6c", 0.4583, 0.5417, 0.9521], ["F", "2b", "1/3", "2/3", 0.3735]]}}, "notes_on_the_results": {"notes": ["The strongest bonds, judged by their lengths, form separate NH₄ groups and single F atoms, and the shortest contact between those is H–F at 1.65 Å. Between atoms other than H it is N–F at 2.69 Å.", "The crystal lies 11 meV per atom above another structure of this formula, one from our own calculations in space group P-43m. That structure has a formation energy of −0.962 eV per atom and 5.7 Å³ per atom, and is listed with 6 atoms in its primitive cell. It is made of separate F and NH₄ groups with the same bonds as the crystal's. On its own mesh of k-points, that structure's gap is 7.5 eV in r²SCAN+rVV10.", "The relaxed crystal is itself among the listed phases, one from the Materials Project, and the Materials Project or the COD lists a sample in its space group.", "No moments survive from a start with parallel spins.", "The band gap is indirect, from K to Γ. The least direct gap lies at Γ."]}, "run_times": {"relaxation_and_ground_state": ["r²SCAN+rVV10 single point (12 atoms, 100 k-points, spin-polarised): 7 s on 4 vCPUs (Intel Xeon).", "r²SCAN+rVV10 relaxation (12 atoms, 100 k-points, 8 steps): 11 s on 4 vCPUs (Intel Xeon).", "r²SCAN+rVV10 relaxation (12 atoms, 486 k-points, 2 steps): 6 s on 16 vCPUs (AMD EPYC).", "r²SCAN+rVV10 single point with band energies, 2 runs (12 atoms, 100 k-points): 4 s (bands at 12 k-points) and 13 s (bands at 65 k-points) on 4 vCPUs (Intel Xeon).", "Together these used 3.9 vCPU-minutes."]}}